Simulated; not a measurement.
{"series": "recombinative desorption, as the reaction changes (crystal: Si; face: (001)-2×1; cover of the other sites: H; site: the two atoms of one dimer; site's atoms: Ge and Ge)", "what_changes": "the reaction", "about": "These values are gathered from the members' own records, and the series may have further members that aren't given here. A pair of members is compared in the methods that have both. The methods disagree on it if two put it in opposite orders, each by more than any stated margin, and it's otherwise too close to tell if one is within that margin. Signs are counted likewise. A percentage is null where the mean size is within the margin. Agreement between methods doesn't show that they're right.", "quantities": [{"quantity": "the barrier from the lowest earlier minimum on the surface to the saddle, in eV", "methods_and_checks": ["Plane-wave PAW DFT on slabs in the DFT code, with no zero-point terms. A learned potential proposed the structures, r²SCAN+rVV10 converged them, and any other method is a single point on those. This sort of step missed our check against measurements. Against 6 measured barriers to the desorption of H₂ from Si, Ge and diamond, and of HCl and HBr from Ge, with zero-point terms added and the lowest of our mechanisms for each, r²SCAN+rVV10 was off by 0.33 eV on average (15% of their mean size), and too high in 4. On the same structures the error was 0.34 eV (15%) in HSE06-D3(BJ), 0.43 eV (19%) in rev-vdW-DF2, 0.49 eV (21%) in RPBE. Of 8 differences over 0.3 eV between those cases, r²SCAN+rVV10 had the right sign in 8, and was off by 0.63 eV (39%) on average. Most of the references rest on desorption peaks with an assumed prefactor, and are uncertain by about 15%. The largest misses, on diamond, are each for one mechanism. RPBE has no dispersion term, so can put a state that dispersion binds, as it does a large adsorbed molecule, far too high. The methods' agreement is therefore also counted without it. A value “on a cluster” is a hybrid's on the slab, corrected to the named method on a cluster that is cut from it, and so isn't independent of that hybrid's."], "members": [{"member": "Br* + H* → HBr(g), at the two atoms of one dimer (Ge–Br and Ge–H)", "note": "Its own record lists a doubt. Its saddle is very loose, or another motion's.", "r²SCAN+rVV10": 2.05, "CCSD(T) on a cluster": 2.07, "HSE06-D3(BJ)": 2.01, "rev-vdW-DF2": 1.74, "RPBE": 1.72, "ωB97M-V": 2.07}, {"member": "CH₃* + H* → CH₄(g), at the two atoms of one dimer (Ge–CH₃ and Ge–H)", "r²SCAN+rVV10": 2.47, "CCSD(T) on a cluster": 2.74, "HSE06-D3(BJ)": 2.51, "rev-vdW-DF2": 2.26, "RPBE": 2.3, "ωB97M-V": 2.8}, {"member": "Cl* + H* → HCl(g), at the two atoms of one dimer (Ge–Cl and Ge–H)", "note": "The path rises with no saddle."}, {"member": "F* + H* → HF(g), at the two atoms of one dimer (Ge–F and Ge–H)", "r²SCAN+rVV10": 1.83, "CCSD(T) on a cluster": 2.03, "HSE06-D3(BJ)": 1.87, "rev-vdW-DF2": 1.61, "RPBE": 1.68, "ωB97M-V": 2.01}, {"member": "H* + H* → H₂(g), at the two atoms of one dimer (Ge–H and Ge–H)", "r²SCAN+rVV10": 2.28, "CCSD(T) on a cluster": 2.55, "HSE06-D3(BJ)": 2.3, "rev-vdW-DF2": 2.04, "RPBE": 2.08, "ωB97M-V": 2.6}, {"member": "I* + H* → HI(g), at the two atoms of one dimer (Ge–I and Ge–H)", "note": "Its value was withheld."}], "agreement": {"margin": 0.03, "all methods but CCSD(T) on a cluster and RPBE": {"on_each_member's_sign": {"agree": 4, "disagree": 0}, "on_each_pair's_order": {"agree": 6, "disagree": 0}}, "all methods": {"on_each_member's_sign": {"agree": 4, "disagree": 0}, "on_each_pair's_order": {"agree": 6, "disagree": 0}}, "HSE06-D3(BJ) against r²SCAN+rVV10": {"on_each_member's_sign": {"agree": 4, "disagree": 0}, "on_each_pair's_order": {"agree": 6, "disagree": 0}, "mean_difference": 0.015, "mean_absolute_difference_as_percent_of_the_mean_size": 1.6, "mean_absolute_difference_in_changes_between_members_as_percent_of_their_mean_size": 12.1}, "rev-vdW-DF2 against r²SCAN+rVV10": {"on_each_member's_sign": {"agree": 4, "disagree": 0}, "on_each_pair's_order": {"agree": 6, "disagree": 0}, "mean_difference": -0.245, "mean_absolute_difference_as_percent_of_the_mean_size": 11.4, "mean_absolute_difference_in_changes_between_members_as_percent_of_their_mean_size": 14.9}, "ωB97M-V against r²SCAN+rVV10": {"on_each_member's_sign": {"agree": 4, "disagree": 0}, "on_each_pair's_order": {"agree": 6, "disagree": 0}, "mean_difference": 0.212, "mean_absolute_difference_as_percent_of_the_mean_size": 9.8, "mean_absolute_difference_in_changes_between_members_as_percent_of_their_mean_size": 49.8}, "CCSD(T) on a cluster against r²SCAN+rVV10": {"on_each_member's_sign": {"agree": 4, "disagree": 0}, "on_each_pair's_order": {"agree": 6, "disagree": 0}, "mean_difference": 0.19, "mean_absolute_difference_as_percent_of_the_mean_size": 8.8, "mean_absolute_difference_in_changes_between_members_as_percent_of_their_mean_size": 38.1}, "RPBE against r²SCAN+rVV10": {"on_each_member's_sign": {"agree": 4, "disagree": 0}, "on_each_pair's_order": {"agree": 6, "disagree": 0}, "mean_difference": -0.213, "mean_absolute_difference_as_percent_of_the_mean_size": 9.8, "mean_absolute_difference_in_changes_between_members_as_percent_of_their_mean_size": 26.5}}}, {"quantity": "the largest rise on the whole way from the reactants to the products, any desorption included, in eV", "methods_and_checks": ["Plane-wave PAW DFT on slabs in the DFT code, with no zero-point terms. A learned potential proposed the structures, r²SCAN+rVV10 converged them, and any other method is a single point on those. This sort of step missed our check against measurements. Against 6 measured barriers to the desorption of H₂ from Si, Ge and diamond, and of HCl and HBr from Ge, with zero-point terms added and the lowest of our mechanisms for each, r²SCAN+rVV10 was off by 0.33 eV on average (15% of their mean size), and too high in 4. On the same structures the error was 0.34 eV (15%) in HSE06-D3(BJ), 0.43 eV (19%) in rev-vdW-DF2, 0.49 eV (21%) in RPBE. Of 8 differences over 0.3 eV between those cases, r²SCAN+rVV10 had the right sign in 8, and was off by 0.63 eV (39%) on average. Most of the references rest on desorption peaks with an assumed prefactor, and are uncertain by about 15%. The largest misses, on diamond, are each for one mechanism. RPBE has no dispersion term, so can put a state that dispersion binds, as it does a large adsorbed molecule, far too high. The methods' agreement is therefore also counted without it. A value “on a cluster” is a hybrid's on the slab, corrected to the named method on a cluster that is cut from it, and so isn't independent of that hybrid's."], "members": [{"member": "Br* + H* → HBr(g), at the two atoms of one dimer (Ge–Br and Ge–H)", "note": "Its own record lists a doubt.", "r²SCAN+rVV10": 2.4, "CCSD(T) on a cluster": 2.4, "HSE06-D3(BJ)": 2.42, "rev-vdW-DF2": 2.07, "RPBE": 1.72, "ωB97M-V": 2.48}, {"member": "CH₃* + H* → CH₄(g), at the two atoms of one dimer (Ge–CH₃ and Ge–H)", "r²SCAN+rVV10": 2.47, "CCSD(T) on a cluster": 2.74, "HSE06-D3(BJ)": 2.51, "rev-vdW-DF2": 2.26, "RPBE": 2.3, "ωB97M-V": 2.8}, {"member": "Cl* + H* → HCl(g), at the two atoms of one dimer (Ge–Cl and Ge–H)", "note": "No saddle was found.", "r²SCAN+rVV10": 2.21, "CCSD(T) on a cluster": 2.19, "HSE06-D3(BJ)": 2.19, "rev-vdW-DF2": 1.89, "RPBE": 1.57, "ωB97M-V": 2.3}, {"member": "F* + H* → HF(g), at the two atoms of one dimer (Ge–F and Ge–H)", "r²SCAN+rVV10": 1.89, "CCSD(T) on a cluster": 2.03, "HSE06-D3(BJ)": 1.87, "rev-vdW-DF2": 1.61, "RPBE": 1.68, "ωB97M-V": 2.01}, {"member": "H* + H* → H₂(g), at the two atoms of one dimer (Ge–H and Ge–H)", "r²SCAN+rVV10": 2.28, "CCSD(T) on a cluster": 2.55, "HSE06-D3(BJ)": 2.3, "rev-vdW-DF2": 2.04, "RPBE": 2.08, "ωB97M-V": 2.6}, {"member": "I* + H* → HI(g), at the two atoms of one dimer (Ge–I and Ge–H)", "note": "Its own record lists a doubt.", "r²SCAN+rVV10": 2.53, "CCSD(T) on a cluster": 2.56, "HSE06-D3(BJ)": 2.62, "rev-vdW-DF2": 2.23, "ωB97M-V on a cluster": 2.61}], "agreement": {"margin": 0.03, "all methods but CCSD(T) on a cluster and RPBE and ωB97M-V on a cluster": {"on_each_member's_sign": {"agree": 6, "disagree": 0}, "on_each_pair's_order": {"agree": 13, "disagree": 1, "too_close_to_tell": 1}}, "all methods": {"on_each_member's_sign": {"agree": 6, "disagree": 0}, "on_each_pair's_order": {"agree": 11, "disagree": 3, "too_close_to_tell": 1}}, "HSE06-D3(BJ) against r²SCAN+rVV10": {"on_each_member's_sign": {"agree": 6, "disagree": 0}, "on_each_pair's_order": {"agree": 15, "disagree": 0}, "mean_difference": 0.0217, "mean_absolute_difference_as_percent_of_the_mean_size": 1.5, "mean_absolute_difference_in_changes_between_members_as_percent_of_their_mean_size": 17.8}, "rev-vdW-DF2 against r²SCAN+rVV10": {"on_each_member's_sign": {"agree": 6, "disagree": 0}, "on_each_pair's_order": {"agree": 13, "disagree": 0, "too_close_to_tell": 2}, "mean_difference": -0.28, "mean_absolute_difference_as_percent_of_the_mean_size": 12.2, "mean_absolute_difference_in_changes_between_members_as_percent_of_their_mean_size": 21.0}, "ωB97M-V against r²SCAN+rVV10": {"on_each_member's_sign": {"agree": 5, "disagree": 0}, "on_each_pair's_order": {"agree": 9, "disagree": 1}, "mean_difference": 0.188, "mean_absolute_difference_as_percent_of_the_mean_size": 8.4, "mean_absolute_difference_in_changes_between_members_as_percent_of_their_mean_size": 54.1}, "CCSD(T) on a cluster against r²SCAN+rVV10": {"on_each_member's_sign": {"agree": 6, "disagree": 0}, "on_each_pair's_order": {"agree": 12, "disagree": 2, "too_close_to_tell": 1}, "mean_difference": 0.115, "mean_absolute_difference_as_percent_of_the_mean_size": 5.3, "mean_absolute_difference_in_changes_between_members_as_percent_of_their_mean_size": 57.8}, "RPBE against r²SCAN+rVV10": {"on_each_member's_sign": {"agree": 5, "disagree": 0}, "on_each_pair's_order": {"agree": 8, "disagree": 2}, "mean_difference": -0.38, "mean_absolute_difference_as_percent_of_the_mean_size": 16.9, "mean_absolute_difference_in_changes_between_members_as_percent_of_their_mean_size": 108.1}}}, {"quantity": "the reaction energy, in eV", "methods_and_checks": ["Plane-wave PAW DFT on slabs in the DFT code, with no zero-point terms. A learned potential proposed the structures, r²SCAN+rVV10 converged them, and any other method is a single point on those. This sort of step missed our check against measurements. Against 6 measured barriers to the desorption of H₂ from Si, Ge and diamond, and of HCl and HBr from Ge, with zero-point terms added and the lowest of our mechanisms for each, r²SCAN+rVV10 was off by 0.33 eV on average (15% of their mean size), and too high in 4. On the same structures the error was 0.34 eV (15%) in HSE06-D3(BJ), 0.43 eV (19%) in rev-vdW-DF2, 0.49 eV (21%) in RPBE. Of 8 differences over 0.3 eV between those cases, r²SCAN+rVV10 had the right sign in 8, and was off by 0.63 eV (39%) on average. Most of the references rest on desorption peaks with an assumed prefactor, and are uncertain by about 15%. The largest misses, on diamond, are each for one mechanism. RPBE has no dispersion term, so can put a state that dispersion binds, as it does a large adsorbed molecule, far too high. The methods' agreement is therefore also counted without it. A value “on a cluster” is a hybrid's on the slab, corrected to the named method on a cluster that is cut from it, and so isn't independent of that hybrid's."], "members": [{"member": "Br* + H* → HBr(g), at the two atoms of one dimer (Ge–Br and Ge–H)", "note": "Its own record lists a doubt.", "r²SCAN+rVV10": 2.4, "CCSD(T) on a cluster": 2.4, "HSE06-D3(BJ)": 2.42, "rev-vdW-DF2": 2.07, "RPBE": 1.72, "ωB97M-V": 2.48}, {"member": "CH₃* + H* → CH₄(g), at the two atoms of one dimer (Ge–CH₃ and Ge–H)", "r²SCAN+rVV10": 1.18, "CCSD(T) on a cluster": 1.26, "HSE06-D3(BJ)": 1.18, "rev-vdW-DF2": 0.87, "RPBE": 0.54, "ωB97M-V": 1.32}, {"member": "Cl* + H* → HCl(g), at the two atoms of one dimer (Ge–Cl and Ge–H)", "r²SCAN+rVV10": 2.21, "CCSD(T) on a cluster": 2.19, "HSE06-D3(BJ)": 2.19, "rev-vdW-DF2": 1.89, "RPBE": 1.57, "ωB97M-V": 2.3}, {"member": "F* + H* → HF(g), at the two atoms of one dimer (Ge–F and Ge–H)", "r²SCAN+rVV10": 1.89, "CCSD(T) on a cluster": 1.79, "HSE06-D3(BJ)": 1.72, "rev-vdW-DF2": 1.54, "RPBE": 1.32, "ωB97M-V": 1.93}, {"member": "H* + H* → H₂(g), at the two atoms of one dimer (Ge–H and Ge–H)", "r²SCAN+rVV10": 1.54, "CCSD(T) on a cluster": 1.6, "HSE06-D3(BJ)": 1.54, "rev-vdW-DF2": 1.17, "RPBE": 1.03, "ωB97M-V": 1.69}, {"member": "I* + H* → HI(g), at the two atoms of one dimer (Ge–I and Ge–H)", "note": "Its own record lists a doubt.", "r²SCAN+rVV10": 2.53, "CCSD(T) on a cluster": 2.56, "HSE06-D3(BJ)": 2.62, "rev-vdW-DF2": 2.19, "RPBE": 1.79, "ωB97M-V on a cluster": 2.61}], "agreement": {"margin": 0.03, "all methods but CCSD(T) on a cluster and RPBE and ωB97M-V on a cluster": {"on_each_member's_sign": {"agree": 6, "disagree": 0}, "on_each_pair's_order": {"agree": 15, "disagree": 0}}, "all methods": {"on_each_member's_sign": {"agree": 6, "disagree": 0}, "on_each_pair's_order": {"agree": 15, "disagree": 0}}, "HSE06-D3(BJ) against r²SCAN+rVV10": {"on_each_member's_sign": {"agree": 6, "disagree": 0}, "on_each_pair's_order": {"agree": 15, "disagree": 0}, "mean_difference": -0.0133, "mean_absolute_difference_as_percent_of_the_mean_size": 2.6, "mean_absolute_difference_in_changes_between_members_as_percent_of_their_mean_size": 14.7}, "rev-vdW-DF2 against r²SCAN+rVV10": {"on_each_member's_sign": {"agree": 6, "disagree": 0}, "on_each_pair's_order": {"agree": 15, "disagree": 0}, "mean_difference": -0.337, "mean_absolute_difference_as_percent_of_the_mean_size": 17.2, "mean_absolute_difference_in_changes_between_members_as_percent_of_their_mean_size": 4.1}, "ωB97M-V against r²SCAN+rVV10": {"on_each_member's_sign": {"agree": 5, "disagree": 0}, "on_each_pair's_order": {"agree": 10, "disagree": 0}, "mean_difference": 0.1, "mean_absolute_difference_as_percent_of_the_mean_size": 5.4, "mean_absolute_difference_in_changes_between_members_as_percent_of_their_mean_size": 9.0}, "CCSD(T) on a cluster against r²SCAN+rVV10": {"on_each_member's_sign": {"agree": 6, "disagree": 0}, "on_each_pair's_order": {"agree": 15, "disagree": 0}, "mean_difference": 0.00833, "mean_absolute_difference_as_percent_of_the_mean_size": 2.5, "mean_absolute_difference_in_changes_between_members_as_percent_of_their_mean_size": 12.1}, "RPBE against r²SCAN+rVV10": {"on_each_member's_sign": {"agree": 6, "disagree": 0}, "on_each_pair's_order": {"agree": 15, "disagree": 0}, "mean_difference": -0.63, "mean_absolute_difference_as_percent_of_the_mean_size": 32.2, "mean_absolute_difference_in_changes_between_members_as_percent_of_their_mean_size": 15.3}}}]}